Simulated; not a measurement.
{"formula": "RaAg6F12", "space_group": "R-3m", "property": "relaxed structure and formation energy", "method": {"name": "r²SCAN", "program": "dft", "known_error": "On oxides and halides in our tests, it missed measured formation enthalpies by 0.07 eV per atom and volumes by 1% on average."}, "notes": ["A learned potential took the relaxation's first steps, and DFT finished it. No distortion of lower symmetry was looked for, except any that an order of spins or orbitals brings, so the crystal may be unstable against one.", "The values with spin–orbit coupling rest on a further run, with no atom moved and the spins started along c. All the others leave it out.", "The hull is built from a list of measured and predicted phases of these elements, in the same method. Most of those were relaxed by a learned potential and then loosely by DFT, which in a few left the potential's cell as it was.", "In our tests the cohesive energies of 22 transition metals missed by 0.4 eV per atom on average, and a compound carries its elements' errors in proportion.", "A label such as F1 counts that element's sites, in the structure's order.", "The formation energy is relative to fcc Ag, bcc Ra and F₂ molecules.", "Our list of phases has no other structure of this formula, so none was compared.", "Nearly all the compounds of Ra from which the hull is built are copies of like elements' compounds, so a missing competing phase is likelier than usual.", "Radium has no stable isotope, so this crystal is radioactive.", "Its gap is called direct or indirect in the zone of the magnetic cell, which is twice as large as the crystal's primitive cell and folds its bands.", "r²SCAN can choose the wrong magnetic order, or give one to a crystal that really has none."], "caution": "Some of these results are doubtful; see the notes after them.", "structure": {"cell": {"a": 11.239, "c": 7.732}, "sites": [["Ag", "18h", 0.1247, 0.8753, 0.6534], ["Ra", "3a", 0, 0, 0], ["F", "18f", 0.2512, 0, 0], ["F", "18h", 0.0833, 0.9167, 0.3268]], "relaxed_in": "r²SCAN", "before_relaxation": {"source": "a guess, made by putting other elements into another crystal's structure, with its cell estimated from like compounds, by learned potentials and a fit to DFT's volumes", "space_group": "R-3m", "cell": {"a": 11.322, "c": 7.575}, "sites": [["Ag", "18h", 0.1263, 0.8737, 0.6452], ["Ra", "3a", 0, 0, 0], ["F", "18f", 0.249, 0, 0], ["F", "18h", 0.0828, 0.9172, 0.3247]]}}, "values": {"formation_energy_eV_per_atom": -1.723, "energy_above_hull_meV_per_atom": 10, "cohesive_energy_eV_per_atom": 3.26, "band_gap_eV": 0.17, "gap_is_direct": false, "least_direct_gap_eV": 0.29, "density_g_per_cm3": 6.49, "volume_Å3_per_atom": 14.84, "magnetic_order": "antiferromagnetic", "kind_of_order_is_decided_in_this_method": true, "net_moment_μB_per_formula_unit": 0.0, "formation_energy_with_spin_orbit_eV_per_atom": -1.724, "band_gap_with_spin_orbit_eV": 0.17, "dimensions_of_bonding": 3, "is_polar": false, "nearest_neighbours_Å": {"Ag–F": 2.15, "Ra–F": 2.82}, "neighbours": {"Ag": "5 F (4 at 2.15 and 1 at 2.65 Å) [distorted AgF₅ square pyramid; 2 more F at 3.03 Å]", "Ra": "12 F (6 at 2.82 and 6 at 3.00 Å) [RaF₁₂ cuboctahedron]", "F1": "2 Ag at 2.15 Å (142° apart) and 1 Ra at 2.82 Å", "F2": "3 Ag (2 at 2.15 and 1 at 2.65 Å, the nearest two 157° apart) and 1 Ra at 3.00 Å"}, "shortest_distances_of_other_pairs_Å": {"Ag–Ag": 3.23, "Ag–Ra": 3.62}, "lowest_mixture_of_other_formulas": [{"formula": "AgF2", "space_group": "Pbca", "share_of_atoms": 0.395, "formation_energy_eV_per_atom": -1.328, "structure_is_from": "the Materials Project"}, {"formula": "Ag3F4", "space_group": "I-42d", "share_of_atoms": 0.368, "formation_energy_eV_per_atom": -1.241, "structure_is_by_analogy": true}, {"formula": "Ra2AgF6", "space_group": "Cmce", "share_of_atoms": 0.237, "formation_energy_eV_per_atom": -3.176, "structure_is_by_analogy": true}], "energy_above_that_mixture_meV_per_atom": 10}, "notes_on_the_results": {"notes": ["Through its 5 F, Ag shares edges with 2 Ag and 2 Ra, and corners with 4 Ag (Ag–F–Ag 142 to 157°) and 1 Ra. Through its 12 F, Ra shares edges with 12 Ag, and corners with 6 Ag.", "The relaxed crystal is itself among the listed phases, one built by analogy with a form of BaAg₆F₁₂.", "In its magnetic order, a distortion strains the crystal by up to 0.4% and shifts atoms by up to 0.03 Å, which is averaged out in the structure that is given. Before that averaging, 1/3 of Ag has 5 F (4 at 2.12 and 1 at 2.64 Å) and 2/3 has 5 F (3 at 2.16, 1 at 2.17 and 1 at 2.65 Å).", "Spin–orbit coupling changes the gap by at most a third, and on average narrows the direct gaps by under a third of the least one, so the bands are taken not to be inverted by it. Its band edges weren't searched for again with spin–orbit coupling, so its gap with that may be too wide.", "Without a U, the gap in r²SCAN of a compound with moments on an open d shell can be several times too narrow."]}, "run_times": {"relaxation_and_ground_state": ["The learned potential PET-MAD, first guess at the structure, which DFT may not use (19 atoms): 10 s on 4 vCPUs (Intel Xeon).", "r²SCAN single point, 5 runs (19 atoms): from 22 s (80 k-points, light settings) to 1.9 min (80 k-points, spin-polarised, light settings) on 4 vCPUs (Intel Xeon), summing to 5.0 min.", "r²SCAN single point, 12 runs: from 17 s (19 atoms, 432 k-points) to 4.2 min (38 atoms, 216 k-points, spin-polarised) on 16 vCPUs, summing to 13 min.", "r²SCAN relaxation, 2 runs: 56 s (19 atoms, 175 k-points, 10 steps) and 7.4 min (38 atoms, 40 k-points, spin-polarised, 8 steps) on 16 vCPUs.", "r²SCAN single point with band energies, 4 runs (38 atoms, spin-polarised): from 78 s (24 k-points, bands at 16 k-points) to 8.5 min (216 k-points, bands at 104 k-points) on 16 vCPUs (Intel Xeon), summing to 23 min.", "r²SCAN+SOC single point with band energies (38 atoms, 24 k-points, bands at 16 k-points): 19 min on 16 vCPUs (Intel Xeon).", "Together these used 17 vCPU-hours."]}}